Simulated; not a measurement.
{"formula": "Rb4NaCuO2Se", "space_group": "P4/mmm", "property": "Bader charges", "method": {"name": "r²SCAN+rVV10, with Bader's analysis of the density", "program": "our DFT code", "known_error": "In our tests on over 100 crystals, our DFT code's and VASP's mean charges of an element differed by 0.01 e in the median, and by about 0.3 e at most, in perchlorates, where our DFT code's match a calculation with all the electrons."}, "notes": ["A Bader charge is not an oxidation state: in a salt it's usually smaller, and in an alloy it also counts how the atoms share the space.", "Our own script averages the atoms' charges, and gives any maximum of the density on a bond between two like atoms of a non-metal or metalloid to those atoms.", "The remaining notes are on the crystal's structure and ground state.", "r²SCAN binds monovalent Cu in oxides too weakly against divalent Cu and the metal, by about 0.1 eV for each Cu atom in our test against measurement. So it makes Cu₂O unstable against CuO and Cu, though the real one is stable.", "r²SCAN+rVV10 puts Cu's and Ag's filled d levels too high, so such a compound's gap is typically 0.6 to 1.1 eV too narrow, and can close."], "structure": {"cell": {"a": 5.669, "c": 7.991}, "sites": [["Rb", "4i", 0, 0.5, 0.2541], ["Na", "1a", 0, 0, 0], ["Cu", "1b", 0, 0, 0.5], ["O", "2g", 0, 0, 0.2765], ["Se", "1c", 0.5, 0.5, 0]], "relaxed_in": "r²SCAN+rVV10", "starting_structure": "a calculated one from the Open Quantum Materials Database"}, "values": {"mean_charges_e": {"Rb": 0.76, "Na": 0.86, "Cu": 0.32, "O": -1.36, "Se": -1.5}, "mean_basin_volumes_Å3": {"Rb": 29.5, "Na": 11.0, "Cu": 26.2, "O": 18.2, "Se": 52.2}}, "ground_state": {"method": "r²SCAN+rVV10", "program": "our DFT code", "energy_above_hull_meV_per_atom": 47, "magnetic_order": "none"}, "notes_on_the_results": {"notes": ["The basins leave out 5% of the cell, where the density is under 0.001 electrons per bohr³."]}, "run_times": {"this_property": ["Our DFT code, r²SCAN+rVV10 single point with Bader charges (9 atoms, 150 k-points): 42 s on 4 vCPUs (Intel Xeon)."]}}